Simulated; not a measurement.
{"formula": "Sr2NiZn3Ga4", "space_group": "P-4m2", "property": "plasma frequency and Fermi velocity", "method": {"name": "r²SCAN", "program": "The DFT code and BoltzTraP2 26.3.1", "known_error": "In our tests on 28 metals, its plasma frequencies missed the measured ones by 13% in the median and were mostly too high, most of all in the magnets Fe and FeSn, at 1.7 and 2.6 times the measured."}, "notes": ["BoltzTraP2 interpolated the bands from 680 irreducible k-points. The sums over the Fermi surface are at 300 K, without spin–orbit coupling. The plasma frequency is Drude's, unscreened. All electrons are taken to have one mean free path λ, which isn't calculated. Correlations that make electrons heavier are left out."], "values": {"plasma_frequency_eV": 5.25, "rms_fermi_velocity_1e5_m_per_s": 6.69, "resistivity_times_mean_free_path_1e-16_ohm_m2": 12.6, "lowest_plasma_frequency_eV": 3.65, "highest_plasma_frequency_eV": 5.89, "resistivity_times_mean_free_path_along_best_axis_1e-16_ohm_m2": 9.92, "resistivity_times_mean_free_path_along_worst_axis_1e-16_ohm_m2": 28.0}, "structure": {"cell": {"a": 4.307, "c": 10.542}, "sites": [["Sr", "2g", 0, 0.5, 0.2441], ["Ni", "1a", 0, 0, 0], ["Zn", "1b", 0.5, 0.5, 0], ["Zn", "2g", 0, 0.5, 0.6369], ["Ga", "1c", 0.5, 0.5, 0.5], ["Ga", "1d", 0, 0, 0.5], ["Ga", "2g", 0, 0.5, 0.884]], "relaxed_in": "r²SCAN", "starting_structure": "a calculated one from the Alexandria database"}, "ground_state": {"method": "r²SCAN", "program": "dft", "energy_above_hull_meV_per_atom": 73, "magnetic_order": "none"}, "notes_on_the_results": {"notes": ["The plasma frequency is 5.89 eV in the ab plane and 3.65 along c, with a root mean square of 5.25. On their own k-mesh, these sums have 0.46 states per eV and atom at the Fermi level.", "The resistivity times λ is 9.92 × 10⁻¹⁶ Ω m² in the ab plane and 28.0 along c, with a harmonic mean of 12.6."]}, "run_times": {"this_property": ["r²SCAN single point with band energies (10 atoms, 256 k-points, bands at 50 k-points): 27 s on 4 vCPUs (Intel Xeon).", "r²SCAN single point with band energies, 6 runs (10 atoms, 256 k-points): from 14 s (bands at 115 k-points) to 33 s (bands at 320 k-points) on 16 vCPUs (AMD EPYC), summing to 2.4 min.", "BoltzTraP2, band interpolation and Boltzmann transport, 4 runs (10 atoms, 6 bands): from 7 s (50 irreducible k-points) to 10 s (680 irreducible k-points) on 4 vCPUs (AMD EPYC), summing to 34 s.", "Together these used 42 vCPU-minutes."]}}